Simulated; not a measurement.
{"formula": "FeO(OH)", "space_group": "Cmc2_1", "property": "effective masses", "method": {"name": "r²SCAN+U+rVV10 without spin–orbit coupling or phonons, as the bare bands' conductivity masses, averaged over each edge's carriers at 300 K", "program": "The DFT code and BoltzTraP2 26.3.1"}, "notes": ["The layers lie in the ac plane.", "A carrier's mass is the harmonic mean over directions.", "The distance to the next band is the least at one k-point, among the states within 0.1 eV of the edge.", "The moments are held in their order, which a real crystal may have lost at 300 K. Another order, even of nearly the same energy, can halve or double a heavy mass.", "Values are capped at 50 mₑ. A heavier mass is only rough, and the interpolation's noise can make it far too light.", "These masses can depend strongly on the U, and with the same U two codes differed by a quarter in one of our tests. Real carriers in such a crystal may hop as small polarons, which are left out.", "The remaining notes are on the crystal's structure and ground state.", "A real form can lie above another if it is made at high pressure or temperature. DFT can also misrank two forms, as r²SCAN puts rutile above anatase, and hcp Co above bcc.", "In our tests on oxides, the gap in r²SCAN with a U missed measured ones by 0.5 eV on average, and was about as often too wide as too narrow.", "r²SCAN+U+rVV10 can choose the wrong magnetic order, or give one to a crystal that really has none."], "caution": "Some of these results are doubtful; see the notes after them.", "values": {"electron_mass_mₑ": 3.4, "electron_masses_by_direction_mₑ": {"along a": 1.2, "along b": 32, "along c": "over 50"}, "electron_mass_within_layers_mₑ": 2.3, "electron_density_of_states_mass_mₑ": 7.0, "effective_density_of_conduction_states_at_300_K_per_cm3": 4.7e+20, "distance_to_the_next_conduction_band_of_its_spin_eV": 0.02, "hole_mass_mₑ": 2.4, "hole_masses_by_direction_mₑ": {"along a": 1.5, "along c": 1.9, "along b": 17}, "hole_mass_within_layers_mₑ": 1.7, "hole_density_of_states_mass_mₑ": 5.0, "effective_density_of_valence_states_at_300_K_per_cm3": 2.8e+20, "distance_to_the_next_valence_band_of_its_spin_eV": 0.01}, "structure": {"cell": {"a": 3.063, "b": 12.39, "c": 3.882}, "sites": [["Fe", "4a", 0, 0.1765, 0], ["O", "4a", 0, 0.2093, 0.4994], ["O", "4a", 0, 0.429, 0.5034], ["H", "4a", 0, 0.4821, 0.3098]], "relaxed_in": "r²SCAN+U+rVV10 (U = 2.5 eV on Fe)", "starting_structure": "a measured one from the Crystallography Open Database"}, "ground_state": {"method": "r²SCAN+U+rVV10", "program": "dft", "energy_above_hull_meV_per_atom": 31, "magnetic_order": "antiferromagnetic"}, "notes_on_the_results": {"notes": ["Electrons: 1.18 mₑ along a, 31.8 along b and 73 along c, with a harmonic mean of 3.35. Within the layers the mass runs from 1.18 mₑ along a to 73 along c, with a harmonic mean of 2.32, or 2.30 with the heavier counted as 50. Their density-of-states mass, with all bands and valleys, is 7.01 mₑ. At the edge's own wavevector, the next band of its spin lies 0.09 eV higher. Among the states within 0.1 eV of the edge, that vertical distance falls to about 0.02 eV.", "The magnetic cell is twice as large as the crystal's primitive cell. That folds the bands, so the next band can be the same one, brought from another wavevector.", "The remaining notes are on the crystal's structure and ground state.", "An atom of Fe has a shortest bond of 1.98 Å, against 1.81 in the starting structure. So it may have ended in a higher spin state than the real crystal's, and then the structure, moments and gap aren't the real one's.", "The crystal lies 31 meV per atom above another structure of this formula, a measured one (COD 2211652) in space group Pnma."], "on_the_method": {"known_error": "We have no test on magnets or on bands as narrow as its electrons', whose masses depend strongly on the functional and the U, and whose real carriers often hop as small polarons."}}, "run_times": {"this_property": ["r²SCAN+U+rVV10 single point with band energies, 5 runs (16 atoms, 270 k-points, spin-polarised): from 20 s (bands at 124 k-points) to 41 s (bands at 320 k-points) on 16 vCPUs (AMD EPYC), summing to 2.8 min.", "BoltzTraP2, band interpolation and Boltzmann transport (16 atoms, 12 bands, 635 irreducible k-points): 12 s on 4 vCPUs (AMD EPYC).", "Together these used 46 vCPU-minutes."]}}